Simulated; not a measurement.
{"formula": "NaYbS2", "space_group": "R-3m", "property": "relaxed structure and ground state", "method": {"name": "r²SCAN", "program": "VASP 6.6.1", "in_general": "The crystal is relaxed with density functional theory in VASP, a plane-wave PAW code, using r²SCAN, a meta-GGA functional, with spin. DFT starts from a learned potential's guess (PET-MAD or PET-OMat) where that lies near the starting structure, and from the starting structure too where the guess goes far. A few collinear magnetic orders are tried wherever a moment survives, and the relaxation keeps the starting symmetry unless such an order lowers it. All this is at 0 K, for perfectly ordered crystals, without zero-point energy, spin–orbit coupling, a Hubbard U or long-range dispersion forces. VASP gives the energies, forces and stresses, and our own optimiser moves the atoms and the cell, with the stress corrected for the finite cutoff.", "caveats": ["r²SCAN binds trivalent Yb too weakly, by about 0.6 eV for each Yb atom beyond its usual error, and divalent YbCl₂ by 0.4, in our tests against measurement. It also puts Yb's filled 4f levels too high, which narrows the gap of a compound of divalent Yb or closes it.", "The ground state's runs didn't search the filling of the open d or f shell, so a state of lower energy, perhaps with a gap, may have been missed."]}, "notes": ["r²SCAN binds trivalent Yb too weakly, by about 0.6 eV for each Yb atom beyond its usual error, and divalent YbCl₂ by 0.4, in our tests against measurement. It also puts Yb's filled 4f levels too high, which narrows the gap of a compound of divalent Yb or closes it."], "structure": {"cell": {"a": 3.946, "c": 19.457}, "sites": [["Na", "3a", 0, 0, 0], ["Yb", "3b", 0, 0, 0.5], ["S", "6c", 0, 0, 0.2418]], "relaxed_in": "r²SCAN", "starting_structure": "a measured one from the Crystallography Open Database", "before_relaxation": {"space_group": "R-3m", "cell": {"a": 3.901, "c": 19.736}, "sites": [["Na", "3a", 0, 0, 0], ["Yb", "3b", 0, 0, 0.5], ["S", "6c", 0, 0, 0.2428]]}}, "values": {"volume_Å3_per_atom": 21.86, "density_g_per_cm3": 4.94, "formation_energy_eV_per_atom": -1.917, "cohesive_energy_eV_per_atom": 4.17, "band_gap_eV": 0.0, "magnetic_order": "antiferromagnetic", "net_spin_moment_μB_per_formula_unit": 0.0, "largest_atomic_spin_moment_μB": 0.76}, "measured": ["Measured at 293 K: a = 3.901 Å and c = 19.736 Å (Schleid and Lissner, European Journal of Solid State and Inorganic Chemistry 30, 829, 1993; COD 4030532). The relaxed volume is 0.9% larger. In the measured cell, the relaxed fractional coordinates put every atom within 0.02 Å of its measured place."], "notes_on_the_results": {"notes": ["Relaxed NaYbS₂: space group R-3m, 4 atoms in the primitive cell, 21.86 Å³ per atom, 4.94 g/cm³", "Neighbours: Na has 6 S at 2.89 Å [NaS₆ octahedron, angles 86 to 94°]. Yb has 6 S at 2.71 Å [YbS₆ octahedron, angles 86 to 94°]. S has 3 Yb at 2.71 Å and 3 Na at 2.89 Å. The shortest Na–Na distance is 3.95 Å, Yb–Yb 3.95 Å and Na–Yb 3.96 Å.", "Formation energy: −1.917 eV per atom, from bcc Na (space group Im-3m), fcc Yb (space group Fm-3m) and orthorhombic S₈ (space group Fddd).", "Magnetism: antiferromagnetic, with no net moment. Spins are opposed in 2/3 of the Yb–Yb pairs at 3.95 Å. The spins form (110) layers 2.0 Å apart, two up and two down. The moments within atomic spheres, whose radii are about 0.4 of each atom's shortest bond and so grow with it, are Yb ±0.76 μB.", "This is the lowest state found from 11 collinear starts. On the structure relaxed from parallel spins, rougher runs with fewer k-points give the states these energies in meV per Yb, by the share of Yb–Yb pairs that are opposed: this order (2/3 at 3.94 Å, 1/3 at 6.83 Å and 1/3 at 6.91 Å), −9.0; 2/3 at 3.94 Å, 2/3 at 6.83 Å and 1/3 at 6.91 Å, −8.9; 2/3 at 3.94 Å, 1/3 at 6.83 Å and 2/3 at 6.91 Å, −8.8; 2/3 at 3.94 Å, 2/3 at 6.83 Å and 2/3 at 6.91 Å, −8.6; parallel, 0. With each relaxed and with the full k-points, this state lies 8.2 meV per Yb below parallel spins. The list leaves out further states, from −0.7 up.", "Band gap (r²SCAN): none, so it is a metal. The density of states at the Fermi level, averaged over about 0.1 eV, is 0.48 per eV per atom."]}, "run_times": {"this_calculation": ["VASP, r²SCAN single point, 11 runs (light settings): from 89 s (4 atoms, 256 k-points) to 23 min (8 atoms, 128 k-points, spin-polarised) on 4 vCPUs (AMD EPYC), summing to 94 min.", "VASP, r²SCAN single point, 3 runs (spin-polarised): from 22 min to 2.5 h (both of those: 16 atoms, 64 k-points, light settings) on 16 vCPUs, summing to 3.9 h.", "VASP, r²SCAN single point (16 atoms, 400 k-points, spin-polarised): 1.8 h on 32 vCPUs (Intel Xeon).", "The learned potential PET-OMat, finite-difference Hessian to precondition DFT's relaxation, 5 runs: from 9 s (4 atoms) to 20 s (16 atoms) on 4 vCPUs (Intel Xeon), summing to 65 s.", "VASP, r²SCAN relaxation, 3 runs (4 atoms, spin-polarised): from 14 min (242 k-points, 4 steps) to 55 min (1,372 k-points, 7 steps) on 16 vCPUs, summing to 1.8 h.", "VASP, r²SCAN relaxation, 2 runs (spin-polarised): 5.9 h (8 atoms, 800 k-points, 7 steps) and 9.7 h (16 atoms, 400 k-points, 5 steps) on 32 vCPUs (Intel Xeon).", "VASP, r²SCAN single point with band energies (16 atoms, 400 k-points, bands at 120 k-points, spin-polarised): 3.2 h on 32 vCPUs (Intel Xeon).", "Together these used 760 vCPU-hours."]}}